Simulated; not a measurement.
{"formula": "YCu2O4", "space_group": "I4_1/a", "property": "magnetic ground state among collinear orders", "method": {"name": "r²SCAN", "program": "dft", "known_error": "On insulators without a U in our tests, it told rightly whether a magnet has a net moment or is an antiferromagnet in 124 of 135, missed measured ordered moments by 0.4 μB on average, and gave an order to 9 of 22 that really have none. Its competing phases and elements may have used one too. Put on one zero, their energies agreed within 0.13 meV per atom in nine of ten, but about one magnetic run in fifty ended in another state."}, "notes": ["The moments are spins alone, and a site's is that within a sphere whose radius is about 0.4 of its atom's shortest bond."], "caution": "Some of these results are doubtful; see the notes after them.", "structure": {"origin_choice": 2, "cell": {"a": 5.637, "c": 9.561}, "sites": [["Y", "4a", 0, 0.25, 0.125], ["Cu", "8d", 0, 0, 0.5], ["O", "16f", 0.1465, 0.0405, 0.3232]], "relaxed_in": "r²SCAN", "starting_structure": "a calculated one from the Alexandria database"}, "values": {"magnetic_order": "antiferromagnetic", "kind_of_order_is_decided_in_this_method": true, "net_moment_μB_per_formula_unit": 0.0, "site_moments_μB": {"Cu": [0.57, -0.57, 0.02, -0.02], "O": [0.07, -0.07]}, "list_of_orders_from_another_structure_or_filling": [{"order": "parallel spins", "energy_meV_per_magnetic_atom": 0}, {"order": "spins opposed in half of the Cu–Cu pairs at 2.82 Å and 1/4 at 3.11 Å", "energy_meV_per_magnetic_atom": 26}, {"order": "the ground state's order (spins opposed in all of the Cu–Cu pairs at 2.82 Å)", "energy_meV_per_magnetic_atom": 30}, {"order": "spins opposed in all of the Cu–Cu pairs at 2.82 Å and half at 3.11 Å", "energy_meV_per_magnetic_atom": 46}]}, "ground_state": {"method": "r²SCAN", "program": "dft", "energy_above_hull_meV_per_atom": 0}, "notes_on_the_results": {"notes": ["By their coarse meshes of k-points, the list's energies can be several meV off.", "The runs in the list of orders had another structure, spin state or filling of the orbitals than the ground state, so their energies don't measure the coupling of its spins.", "Spins are opposed in all of the Cu–Cu pairs at 2.82 Å. The spins form alternating (101) layers, 2.4 Å apart.", "This is the lowest state found from nine collinear starts. The list's distances and energies, per magnetic atom, are from rougher runs with fewer k-points, on the structure to which parallel spins first relaxed. With the two compared states relaxed and with the full k-points, this state lies 4.4 meV per magnetic atom below parallel spins. The list leaves out further states, from +67 up. The atoms that count as magnetic here are half of the Cu.", "Parallel spins gain 24 meV per magnetic atom when they are relaxed from this order's own structure. The comparison of the orders is with that state, on a finer k-mesh than the other final runs', on whose own mesh it lies 4.4 meV per magnetic atom above this one.", "In its magnetic order, a distortion strains the crystal by up to 1.8% and shifts atoms by up to 0.05 Å, which is averaged out in the structure that is given. Before that averaging, half of Cu has 4 O (2 at 1.84 and 2 at 1.86 Å) and half has 4 O (2 at 1.91 and 2 at 1.94 Å).", "Without a U, the gap in r²SCAN of a compound with moments on an open d shell can be several times too narrow."]}}